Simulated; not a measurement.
{"formula": "CoPdRh2O6", "space_group": "Cmmm", "property": "plasma frequency and Fermi velocity", "method": {"name": "r²SCAN+U (U = 2.3 eV on Co)", "program": "The DFT code and BoltzTraP2 26.3.1", "known_error": "In our tests on 28 metals, its plasma frequencies missed the measured ones by 13% in the median and were mostly too high, most of all in the magnets Fe and FeSn, at 1.7 and 2.6 times the measured."}, "notes": ["BoltzTraP2 interpolated the bands from 336 irreducible k-points. The sums over the Fermi surface are at 300 K, without spin–orbit coupling. The plasma frequency is Drude's, unscreened. All electrons are taken to have one mean free path λ, which isn't calculated. Correlations that make electrons heavier are left out.", "These figures depend on the U, and this method can leave a real Mott insulator metallic.", "These are the figures of the magnetic order that is given, and can change much with that order.", "The remaining notes are on the crystal's structure and ground state.", "r²SCAN+U can choose the wrong magnetic order, or give one to a crystal that really has none."], "caution": "The crystal's structure or ground state is in some doubt; see the notes after the results.", "structure": {"cell": {"a": 7.07, "b": 9.93, "c": 3.104}, "sites": [["Co", "2a", 0, 0, 0], ["Pd", "2b", 0.5, 0, 0], ["Rh", "4f", 0.25, 0.25, 0.5], ["O", "4j", 0, 0.1484, 0.5], ["O", "8p", 0.2016, 0.368, 0]], "relaxed_in": "r²SCAN+U (U = 2.3 eV on Co)", "starting_structure": "a calculated one from the Open Quantum Materials Database"}, "values": {"plasma_frequency_eV": 1.68, "rms_fermi_velocity_1e5_m_per_s": 1.53, "resistivity_times_mean_free_path_1e-16_ohm_m2": 30.9, "lowest_plasma_frequency_eV": 1.23, "highest_plasma_frequency_eV": 2.29, "resistivity_times_mean_free_path_along_best_axis_1e-16_ohm_m2": 20.4, "resistivity_times_mean_free_path_along_worst_axis_1e-16_ohm_m2": 45.3, "spin_polarisation_of_current_percent": 14}, "ground_state": {"method": "r²SCAN+U", "program": "dft", "energy_above_hull_meV_per_atom": 60, "magnetic_order": "ferrimagnetic"}, "notes_on_the_results": {"notes": ["The plasma frequency is 2.29 eV along c, 1.30 along b and 1.23 along a, with a root mean square of 1.68.", "The resistivity times λ is 20.4 × 10⁻¹⁶ Ω m² along c, 38.7 along b and 45.3 along a, with a harmonic mean of 30.9.", "The mean plasma frequency is 1.26 eV for the majority spin and 1.10 eV for the minority spin, which add in squares. In these sums the two spins have 0.45 and 0.05 states per eV and atom, with root-mean-square velocities of 1.22 and 3.23 × 10⁵ m/s. With one relaxation time, the current's spin polarisation is 14%, in favour of the majority spin.", "The remaining notes are on the crystal's structure and ground state.", "The crystal comes out as a metal with its U, which suits insulators: a U favours moments, and an order of charges or orbitals that would open a gap can be missed.", "The ground state leaves out spin–orbit coupling, which is strong on Rh, and can change or remove the moments, and with them the order and any gap."]}, "run_times": {"this_property": ["r²SCAN+U single point with band energies, 3 runs (10 atoms, 832 k-points, spin-polarised): from 21 s (bands at 320 k-points) to 49 s (bands at 120 k-points) on 16 vCPUs, summing to 93 s.", "BoltzTraP2, band interpolation and Boltzmann transport, 2 runs (10 atoms, 10 bands): 5 s (120 irreducible k-points) and 6 s (336 irreducible k-points) on 4 vCPUs (AMD EPYC).", "Together these used 26 vCPU-minutes."]}}